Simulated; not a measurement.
{"formula": "NbC", "space_group": "Fm-3m", "property": "sound speeds, the Debye temperature, and rough estimates of the thermal conductivity", "method": {"name": "Christoffel's equation for sound, starting from the crystal as relaxed in SCAN", "program": "VASP 6.6.1", "run_in": "SCAN", "by_quantity": ["Debye temperature, longitudinal speed of sound, transverse speed of sound: SCAN, from the elastic constants"], "in_general": "The elastic constants, from strained cells in the ground state's own method, give the speeds and the Debye temperature. Cahill's model gives the conductivity of a glass, and Slack's formula a rough one for the crystal, with no scattering calculated and the anharmonicity guessed from Poisson's ratio. In our test on 51 measured crystals, with r²SCAN's elastic constants, Slack's was typically off by a factor of 2.6, either way. The ground state's own program gives the stresses. Our own scripts fit the elastic constants to them, and apply the published formulas."}, "values": {"longitudinal_sound_speed_of_a_polycrystal_in_km/s": 8.81, "shear_sound_speed_of_a_polycrystal_in_km/s": 5.28, "Debye_mean_of_the_sound_speeds_in_km/s": 5.81, "highest_sound_speed_in_any_direction_in_km/s": 9.42, "lowest_sound_speed_in_any_direction_in_km/s": 4.83, "acoustic_impedance_of_a_polycrystal_in_MRayl": 68.5, "Debye_temperature_from_the_elastic_constants_in_K": 773, "least_lattice_thermal_conductivity_at_300_K_by_Cahill's_model_in_W/(m_K)": 1.52, "lattice_thermal_conductivity_at_300_K_by_Slack's_formula_in_W/(m_K)": null}, "structure": {"cell": {"a": 4.474}, "sites": [["Nb", "4a", 0, 0, 0], ["C", "4b", 0.5, 0.5, 0.5]], "relaxed_in": "SCAN", "starting_structure": "a measured one from the Crystallography Open Database"}, "notes_on_the_results": {"notes": ["Sound, from the elastic constants by VASP's SCAN: in a polycrystal 8.81 km/s lengthwise and 5.28 in shear, from a bulk modulus of 315 GPa, a shear modulus of 217 GPa and a density of 7.78 g/cm³. Its acoustic impedance is 68.5 MRayl.", "The three waves' speeds in km/s are 9.42, 4.83 and 4.83 along a. Over all directions they range from 4.83 to 9.42.", "Debye temperature: 773 K, from a mean speed of 5.81 km/s, which is over the single crystal's directions and weights the slowest waves most.", "Cahill's model gives 1.52 W/(m K) at 300 K for the conductivity that its lattice would have as a glass, which is roughly the least that it could have.", "In SCAN it is a metal, whose electrons carry and scatter heat, so Slack's estimate is left out."]}, "run_times": {"this_calculation": ["The learned potential PET-OMat, finite-difference Hessian to precondition DFT's relaxation, 2 runs (2 atoms): 1 s each on 4 vCPUs (AMD EPYC).", "VASP, SCAN relaxation in a fixed cell for the elastic constants, 2 runs (2 atoms, 26×26×26 k-mesh, 1 step): 3.6 to 4.0 min each on 16 vCPUs (Intel Xeon).", "Together these used 2.0 vCPU-hours."]}}